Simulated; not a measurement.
{"series": "Wet etching by HF, with 3 further water molecules: Si–NHSiH₃, with NH₂ or SiH₃ on the centre", "what_changes": "the number of SiH₃ groups on the centre", "about": "These values are gathered from the members' own records, and the series may have further members that aren't given here. A pair of members is compared in the methods that have both. The methods disagree on it if two put it in opposite orders, each by more than any stated margin, and it's otherwise too close to tell if one is within that margin. Signs are counted likewise. A percentage is null where the mean size is within the margin. Agreement between methods doesn't show that they're right.", "quantities": [{"quantity": "the free-energy barrier at 25 °C, in kJ/mol, as the largest rise from the separate reactants, their complex or an intermediate", "methods_and_checks": ["Each cluster is a free molecule, whose name gives the bond that breaks after a dash, or as atoms 1 and 2 of its SMILES, and one step's rate isn't a film's etch rate. The functionals' values are def2-TZVPD single points by PySCF 2.15.1, in SMD water unless another continuum is named, on B3LYP-D4's structures, which a learned potential proposed, and with B3LYP-D4's vibrations. Any CCSD(T) is Psi4 1.11's DLPNO, with MP2's correction to the basis limit and ωB97M-V's solvation. The separate reactants are the cluster alone, and the etchant with its waters, each at 1 mol/L but for water, which is pure. Every method's barrier is along the path whose top is the lowest found by ωB97M-V, though it may start from a minimum beside that path, and every method's highest free energy is on that same path, which needn't be the lowest by the other methods. These calculations missed their check against measurements. ωB97M-V's barriers are 13 kJ/mol (17%) off on average for molecules in water, and order 49 of 53 clearly different pairs rightly, but its differences are about as far off as the measured ones are large. Against films' etch rates it's 27 kJ/mol (30%) off for Si, Ge and their compounds, and 44 (54%) too low for metals' oxides. It orders only 24 of 35 clear pairs of films rightly, and wrongly makes nitride faster than silica in dilute HF, and Ge slower than Si in H₂O₂."]}, {"quantity": "the path's highest free energy above the separate reactants at 25 °C, in kJ/mol", "methods_and_checks": ["Each cluster is a free molecule, whose name gives the bond that breaks after a dash, or as atoms 1 and 2 of its SMILES, and one step's rate isn't a film's etch rate. The functionals' values are def2-TZVPD single points by PySCF 2.15.1, in SMD water unless another continuum is named, on B3LYP-D4's structures, which a learned potential proposed, and with B3LYP-D4's vibrations. Any CCSD(T) is Psi4 1.11's DLPNO, with MP2's correction to the basis limit and ωB97M-V's solvation. The separate reactants are the cluster alone, and the etchant with its waters, each at 1 mol/L but for water, which is pure. Every method's barrier is along the path whose top is the lowest found by ωB97M-V, though it may start from a minimum beside that path, and every method's highest free energy is on that same path, which needn't be the lowest by the other methods. These calculations missed their check against measurements. ωB97M-V's barriers are 13 kJ/mol (17%) off on average for molecules in water, and order 49 of 53 clearly different pairs rightly, but its differences are about as far off as the measured ones are large. Against films' etch rates it's 27 kJ/mol (30%) off for Si, Ge and their compounds, and 44 (54%) too low for metals' oxides. It orders only 24 of 35 clear pairs of films rightly, and wrongly makes nitride faster than silica in dilute HF, and Ge slower than Si in H₂O₂."], "members": [{"member": "Si(NH₂)₃–NHSiH₃", "ωB97M-V": 12.2, "PBE0-D3(BJ)": 12.6, "r²SCAN-D4": 5.3, "LC-ωPBE-D3(BJ)": 8.5, "CCSD(T)": 17.4, "ωB97M-V in C-PCM": 23.1}, {"member": "Si(SiH₃)(NH₂)₂–NHSiH₃", "ωB97M-V": 25.9, "PBE0-D3(BJ)": 29.3, "r²SCAN-D4": 16.1, "LC-ωPBE-D3(BJ)": 26.1, "ωB97M-V in C-PCM": 32.1}, {"member": "Si(SiH₃)₂(NH₂)–NHSiH₃", "ωB97M-V": 39.0, "PBE0-D3(BJ)": 35.9, "r²SCAN-D4": 28.6, "LC-ωPBE-D3(BJ)": 35.3, "ωB97M-V in C-PCM": 41.7}, {"member": "Si(SiH₃)₃–NHSiH₃", "ωB97M-V": 56.9, "PBE0-D3(BJ)": 62.8, "r²SCAN-D4": 60.7, "LC-ωPBE-D3(BJ)": 58.4, "ωB97M-V in C-PCM": 61.5}], "agreement": {"margin": 4.0, "all methods": {"on_each_member's_sign": {"agree": 4, "disagree": 0}, "on_each_pair's_order": {"agree": 6, "disagree": 0}}, "PBE0-D3(BJ) against ωB97M-V": {"on_each_member's_sign": {"agree": 4, "disagree": 0}, "on_each_pair's_order": {"agree": 6, "disagree": 0}, "mean_difference": 1.65, "mean_absolute_difference_as_percent_of_the_mean_size": 9.6, "mean_absolute_difference_in_changes_between_members_as_percent_of_their_mean_size": 20.4}, "r²SCAN-D4 against ωB97M-V": {"on_each_member's_sign": {"agree": 4, "disagree": 0}, "on_each_pair's_order": {"agree": 6, "disagree": 0}, "mean_difference": -5.82, "mean_absolute_difference_as_percent_of_the_mean_size": 23.1, "mean_absolute_difference_in_changes_between_members_as_percent_of_their_mean_size": 30.9}, "LC-ωPBE-D3(BJ) against ωB97M-V": {"on_each_member's_sign": {"agree": 4, "disagree": 0}, "on_each_pair's_order": {"agree": 6, "disagree": 0}, "mean_difference": -1.42, "mean_absolute_difference_as_percent_of_the_mean_size": 6.8, "mean_absolute_difference_in_changes_between_members_as_percent_of_their_mean_size": 13.2}, "ωB97M-V in C-PCM against ωB97M-V": {"on_each_member's_sign": {"agree": 4, "disagree": 0}, "on_each_pair's_order": {"agree": 6, "disagree": 0}, "mean_difference": 6.1, "mean_absolute_difference_as_percent_of_the_mean_size": 18.2, "mean_absolute_difference_in_changes_between_members_as_percent_of_their_mean_size": 17.8}}}, {"quantity": "the free energy of the whole reaction with the neutral reagent, between separate molecules with no explicit water at 25 °C, in kJ/mol", "methods_and_checks": ["Each cluster is a free molecule, whose name gives the bond that breaks after a dash, or as atoms 1 and 2 of its SMILES, and one step's rate isn't a film's etch rate. The functionals' values are def2-TZVPD single points by PySCF 2.15.1, in SMD water unless another continuum is named, on B3LYP-D4's structures, which a learned potential proposed, and with B3LYP-D4's vibrations. Any CCSD(T) is Psi4 1.11's DLPNO, with MP2's correction to the basis limit and ωB97M-V's solvation. The separate reactants are the cluster alone, and the etchant with its waters, each at 1 mol/L but for water, which is pure.", "Against eight measured equilibria, ωB97M-V's net reactions are 28 kJ/mol (109%) too favourable for the four in which HF replaces a borate's OH, and 6 (47%) off on average for the rest.", "Against the NBS tables (Wagman et al., J. Phys. Chem. Ref. Data 11, Suppl. 2, 1982), ωB97M-V in SMD hydrates a lone HF 14 kJ/mol (43%) too weakly, and a water 4 kJ/mol (16%) too strongly, which by itself makes the side with HF too high."], "members": [{"member": "Si(NH₂)₃–NHSiH₃", "ωB97M-V": -86.1, "PBE0-D3(BJ)": -81.1, "r²SCAN-D4": -89.2, "LC-ωPBE-D3(BJ)": -81.9, "CCSD(T)": -83.0, "ωB97M-V in C-PCM": -86.6}, {"member": "Si(SiH₃)(NH₂)₂–NHSiH₃", "ωB97M-V": -82.6, "PBE0-D3(BJ)": -77.0, "r²SCAN-D4": -87.1, "LC-ωPBE-D3(BJ)": -77.0, "CCSD(T)": -79.5, "ωB97M-V in C-PCM": -83.4}, {"member": "Si(SiH₃)₂(NH₂)–NHSiH₃", "ωB97M-V": -75.0, "PBE0-D3(BJ)": -68.1, "r²SCAN-D4": -78.8, "LC-ωPBE-D3(BJ)": -68.0, "CCSD(T)": -71.4, "ωB97M-V in C-PCM": -76.7}, {"member": "Si(SiH₃)₃–NHSiH₃", "ωB97M-V": -58.1, "PBE0-D3(BJ)": -50.4, "r²SCAN-D4": -61.4, "LC-ωPBE-D3(BJ)": -49.5, "CCSD(T)": -54.3, "ωB97M-V in C-PCM": -60.0}], "agreement": {"margin": 4.0, "all methods": {"on_each_member's_sign": {"agree": 4, "disagree": 0}, "on_each_pair's_order": {"agree": 5, "disagree": 0, "too_close_to_tell": 1}}, "PBE0-D3(BJ) against ωB97M-V": {"on_each_member's_sign": {"agree": 4, "disagree": 0}, "on_each_pair's_order": {"agree": 5, "disagree": 0, "too_close_to_tell": 1}, "mean_difference": 6.3, "mean_absolute_difference_as_percent_of_the_mean_size": 8.3, "mean_absolute_difference_in_changes_between_members_as_percent_of_their_mean_size": 10.3}, "r²SCAN-D4 against ωB97M-V": {"on_each_member's_sign": {"agree": 4, "disagree": 0}, "on_each_pair's_order": {"agree": 5, "disagree": 0, "too_close_to_tell": 1}, "mean_difference": -3.68, "mean_absolute_difference_as_percent_of_the_mean_size": 4.9, "mean_absolute_difference_in_changes_between_members_as_percent_of_their_mean_size": 5.1}, "LC-ωPBE-D3(BJ) against ωB97M-V": {"on_each_member's_sign": {"agree": 4, "disagree": 0}, "on_each_pair's_order": {"agree": 5, "disagree": 0, "too_close_to_tell": 1}, "mean_difference": 6.35, "mean_absolute_difference_as_percent_of_the_mean_size": 8.4, "mean_absolute_difference_in_changes_between_members_as_percent_of_their_mean_size": 15.9}, "CCSD(T) against ωB97M-V": {"on_each_member's_sign": {"agree": 4, "disagree": 0}, "on_each_pair's_order": {"agree": 5, "disagree": 0, "too_close_to_tell": 1}, "mean_difference": 3.4, "mean_absolute_difference_as_percent_of_the_mean_size": 4.5, "mean_absolute_difference_in_changes_between_members_as_percent_of_their_mean_size": 2.8}, "ωB97M-V in C-PCM against ωB97M-V": {"on_each_member's_sign": {"agree": 4, "disagree": 0}, "on_each_pair's_order": {"agree": 5, "disagree": 0, "too_close_to_tell": 1}, "mean_difference": -1.23, "mean_absolute_difference_as_percent_of_the_mean_size": 1.6, "mean_absolute_difference_in_changes_between_members_as_percent_of_their_mean_size": 5.6}}}]}